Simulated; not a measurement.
{"formula": "MgTaN2", "space_group": "P4/mmm", "property": "orbital make-up of the electronic states", "method": {"name": "r²SCAN, with Löwdin's projections of the states", "program": "our DFT code", "known_error": "In our tests on 61 crystals, our DFT code and VASP agreed within 0.05 eV on a centre and 1 point on a share nine times in ten, but another choice of orbitals often changes a share by 10 to 60% of itself, and typically moves a centre by 0.1 eV, or by 0.3 for an early metal's d and 0.7 for a metal's p."}, "notes": ["Our DFT code projects the states on free atoms' orbitals, made orthogonal by Löwdin's method, and our own script averages over energy, so counts and shares are approximate.", "A shell's centre is the mean energy of the middle 80% of its filled states, over all its element's atoms, and its marks are the means around their 10% and 90% points. Its count includes its share of the bonds, so a formally empty shell has one too.", "What a shell has below the lowest energy that is counted, as in the 2s bands of N, O and F, is left out, so its count can be short.", "Energies are from the Fermi level, and states are counted down to −12 eV. A shell may have gaps between its marks, so its centre is a mean and needn't be a level. Weight in a distant band can pull a mark far out, and the centre too.", "Densities of states are of both spins, and are converged to about 5%, except beside narrow peaks and in dips. Those at the Fermi level are averaged over about 0.1 eV, so beside a steep edge they take in its tail.", "The rest of the states lies in shells that aren't named, such as most elements' outer s, or in no orbital, as between the atoms. Most metals' empty p shells aren't projected on, so their neighbours' counts and shares take in part of that weight.", "These states are calculated without spin–orbit coupling, which would split Ta 5d."], "structure": {"cell": {"a": 3.085, "c": 4.26}, "sites": [["Mg", "1a", 0, 0, 0], ["Ta", "1d", 0.5, 0.5, 0.5], ["N", "1b", 0, 0, 0.5], ["N", "1c", 0.5, 0.5, 0]], "relaxed_in": "r²SCAN", "starting_structure": "a calculated one from the Alexandria database"}, "values": {"filled_shells": {"Ta 5d": {"electrons_per_atom": 3.1, "centre_eV": -5.08, "lower_mark_eV": -7.8, "upper_mark_eV": -0.7}, "N 2p": {"electrons_per_atom": 4.5, "centre_eV": -5.16, "lower_mark_eV": -7.6, "upper_mark_eV": -3.0}}, "states_at_the_fermi_level_per_eV_per_atom": 0.17, "mean_states_per_eV_per_atom_in_ranges_from_the_fermi_level": {"−1.5 to 0 eV": 0.12, "−0.3 to 0 eV": 0.16, "0 to 0.3 eV": 0.18, "0 to 1.5 eV": 0.27}, "shares_at_the_fermi_level_percent": {"Ta 5d": 75, "N 2p": 20, "the rest": 5}, "states_at_the_fermi_level_per_eV_per_atom_of_its_element": {"Ta 5d": 0.51, "N 2p": 0.069}}, "ground_state": {"method": "r²SCAN", "program": "our DFT code", "energy_above_hull_meV_per_atom": 95, "magnetic_order": "none"}, "notes_on_the_results": {"notes": ["Within 1.5 eV of the Fermi level the density of states, per eV and atom and averaged over about 0.1 eV, is highest (0.40) at the upper end of that range. Within 1.5 eV of the Fermi level it is lowest (0.076) at the lower end of that range.", "The remaining notes are on the crystal's structure and ground state.", "Another structure of this formula, one from the Materials Project in space group I4_1/amd, lies 23 meV per atom below the crystal."]}, "run_times": {"this_property": ["Our DFT code, r²SCAN single point with density of states (4 atoms, 1,152 k-points, 7,056-point k-mesh for the density of states): 12 s on 4 vCPUs (AMD EPYC)."]}}